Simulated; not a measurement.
{"film": "amorphous SiOₓ with x = 1.75", "guest": "Au", "charge": "+1", "method": "Plane-wave PAW DFT in our DFT code, at Γ, in fixed periodic cells with one added atom of the guest. Many starts were proposed by a learned potential, and r²SCAN found every structure here, with a cutoff of 330 eV, coarse grids and a held total spin. Energies are single points at those structures, with a free spin and the program's search for lower electronic states, in r²SCAN, r²SCAN+rVV10 and PBEsol at 570 eV, and in HSE06 and DD-PBE0 at 510 eV. (The cutoffs are smooth, and the program's warnings quote their upper ends, 10% higher.) Another method may prefer another site, spin or path than r²SCAN's. DD-PBE0 is PBE0 with 1/ε∞ of exact exchange, here 0.43. A full shell with a wide gap was tested for a magnetic state only in r²SCAN. There is no spin–orbit coupling, and no thermal or zero-point term. A cell's highest filled and lowest empty Kohn–Sham levels are given where they lie at the guest, shifted for its images, which can put them outside the gap.", "cells": "The film is modelled by 5 periodic cells, with no surface, which were chosen from 12 for a low energy and a wide gap. Each was built from chosen groups, with no dangling bond, by Wooten, Winer and Weaire's bond switching on our own rough springs, at a chosen 2.2 g/cm³, so its chemistry is assumed, and a deposited film has more defects. The learned potential PET-MAD-S 1.6 then relaxed each, with or without a brief anneal, and kept whichever of 30 or more local disturbances lowered it, and r²SCAN+rVV10 relaxed it to zero stress. This record uses 2 of them.", "check_against_measurements": "This film and charge haven't been checked. In the method's main check, which it missed, singly charged ions' barriers in SiO₂ and As₂Se₃ were about a quarter too low. Six looser comparisons were from 56% too low to 31% too high, and four disputed or doubtful measurements were missed by factors of 2 to 9.", "known_errors": "Cells' barriers scatter by a median 21% of their mean. A missed chain leaves a barrier too high, and a missed site too low. Searched twice as hard from another seed, 11 barriers under 2.8 eV moved by a mean of 7% (37% at worst). Higher ones are usually too high: 11 moved by a mean of 12% (39% at worst), mostly downwards. The RPA, at r²SCAN's structures, differed from 113 full shells' barriers by a mean of 4%, and VASP's r²SCAN from 14 barriers by 1%. In cells four times as large, 9 barriers at charge +1 moved by a mean of 1.4%, and 3 other saddles weren't found again. Real films have rarer and deeper traps, and other defects, than a few small cells do.", "film_alone": {"atoms_in_a_cell": {"Si": 40, "O": 70}, "density_g_per_cm3": 2.28, "r²SCAN_permittivity_at_Γ_as_a_median_of_three_cells": {"static": 4.16, "optical": 2.35}, "gap_at_Γ_eV": {"r²SCAN": 4.88, "r²SCAN+rVV10": 4.83, "PBEsol": 4.38, "HSE06": 5.78, "DD-PBE0": 8.06}}, "definitions": "A cell's barrier is the highest top on the lowest chain of hops found that takes the guest from its lowest site to a site at least 10 Å away, and counts from the lowest site. The search, in r²SCAN, pulled the guest from the low sites in many directions, ran elastic bands between some of them, converged the saddles that mattered, and relaxed to both sides of each. The other methods were run only at the first site and r²SCAN's one or two highest tops, so they can miss their own highest. It's that atom's own barrier, with no field and no other defect. The charge is the whole cell's, and the barrier has no correction for its images. The film's strain energy is that of its atoms as they stand, with the guest taken away, over the untouched film. Its lasting change compares the last site with the first, each emptied and relaxed. Two of the film's atoms count as bonded up to 0.33 Å over their covalent radii's sum, unless both are Si, Ge, B or P and they share two or more N, O or C neighbours. A bond is listed as broken or made only if their distance also changes by over 0.5 Å, and a metal's contacts with metals, Si or Ge aren't listed.", "this_charge's_mean_energy_over_the_stablest_at_mid-gap_eV": {"r²SCAN": 0.0, "HSE06": 0.0}, "mean_barrier_eV": {"r²SCAN": 2.13, "r²SCAN+rVV10": 2.13, "PBEsol": 2.22, "HSE06": 1.79, "DD-PBE0": 1.62}, "methods_spread_percent_of_r²SCAN's": 28, "methods_agree_on_the_cells'_order": true, "rates": {"about": "log₁₀ of the rate a second of such a move, from each method's mean barrier, with an assumed prefactor of 10¹³ a second, no field, and the film and the charge unchanged. An error of 0.2 eV is 1.5 powers of ten at 400 °C.", "100 °C": {"r²SCAN": -15.8, "r²SCAN+rVV10": -15.8, "PBEsol": -17.0, "HSE06": -11.2, "DD-PBE0": -8.9, "r²SCAN's_slowest_and_fastest_cells": [-21.7, -10.0]}, "400 °C": {"r²SCAN": -2.9, "r²SCAN+rVV10": -2.9, "PBEsol": -3.6, "HSE06": -0.4, "DD-PBE0": 0.9, "r²SCAN's_slowest_and_fastest_cells": [-6.2, 0.3]}}, "by_cell": {"cell 1": {"search": "137 pulls and 11 bands met 86 sites and 15 converged saddles, in 5,102 force calls, of which the last 3,871 gained little or nothing.", "barrier_eV": {"r²SCAN": 2.57, "r²SCAN+rVV10": 2.57, "PBEsol": 2.62, "HSE06": 2.18, "DD-PBE0": 1.98}, "r²SCAN": {"lowest_site": {"film's_bonds_changed": {"broken": {"Si–O": 1, "Si–Si": 1}, "made": {"Si–O": 1}}, "neighbours_Å": "Si 2.31, Si 2.35, O 2.57, O 2.61", "cell's_moment_μB": 0, "lowest_empty_level": {"over_the_film's_valence_edge_eV": 2.6, "share_on_the_guest": 0.26}, "film's_strain_energy_eV": 3.2, "atoms_within_3.6_Å_of_the_guest_xyz": "Si -2.25 0.35 0.39; Si -0.03 -2.34 -0.16; O 2.54 -0.40 -0.10; O 1.56 1.26 1.67; O -0.42 2.89 -0.14; O 1.29 -2.50 -1.08; O -2.45 0.10 1.98; Si 2.95 0.52 1.18; Si -2.03 2.58 -0.22; O -3.27 -0.43 -0.56; Si 2.70 -1.70 -1.08; O -1.25 -3.01 -0.94; O 1.30 -2.02 2.62; O -0.61 1.67 3.12; Si 0.12 -2.94 2.06"}, "highest_top": {"distance_from_the_lowest_site_Å": 3.1, "film's_bonds_changed_since_then": {"made": {"Si–Si": 1}}, "neighbours_Å": "O 2.34, O 2.35", "cell's_moment_μB": 0, "lowest_empty_level": {"over_the_film's_valence_edge_eV": 0.76, "share_on_the_guest": 0.6}, "film's_strain_energy_eV": 0.88, "atoms_within_3.6_Å_of_the_guest_xyz": "O 1.99 -0.30 -1.20; O -0.96 2.09 -0.50; O 1.55 2.32 -1.05; O -0.32 1.55 2.55; O -2.59 1.14 1.20; Si 2.72 1.20 -1.07; Si 0.32 3.14 -0.36; O 0.82 -2.39 2.04; Si 2.42 -1.91 -1.22; Si -2.55 2.19 -0.03; Si -1.87 1.05 2.68; O -0.97 -3.25 -0.56; O 1.22 -2.75 -1.87"}, "hops": [{"top_eV": 2.17, "neighbours_at_the_top_Å": "O 2.20, O 2.28, Si 2.53", "next_site_eV": 2.01, "neighbours_there_Å": "O 2.10, O 2.12, Si 2.92", "guest_moves_Å": 1.4, "film's_largest_move_Å": 1.4}, {"top_eV": 2.57, "neighbours_at_the_top_Å": "O 2.34, O 2.35", "next_site_eV": 2.2, "neighbours_there_Å": "O 2.30, O 2.31", "guest_moves_Å": 4.1, "film's_largest_move_Å": 0.5, "lesser_sites_passed": 1}, {"top_eV": 2.4, "neighbours_at_the_top_Å": "O 2.32", "next_site_eV": 1.97, "neighbours_there_Å": "O 2.09, O 2.10", "guest_moves_Å": 2.1, "film's_largest_move_Å": 0.5, "lesser_sites_passed": 1}, {"top_eV": 2.31, "neighbours_at_the_top_Å": "O 2.41, O 2.50, O 2.59, O 2.59, Si 2.62, Si 3.04", "next_site_eV": 0.91, "neighbours_there_Å": "Si 2.32, Si 2.37, O 2.61", "guest_moves_Å": 2.3, "film's_largest_move_Å": 1.2, "lesser_sites_passed": 1}, {"top_eV": 1.87, "neighbours_at_the_top_Å": "Si 2.25, O 2.36, Si 2.80", "next_site_eV": 0.68, "neighbours_there_Å": "Si 2.25, O 2.54", "guest_moves_Å": 2.8, "film's_largest_move_Å": 1.8, "lesser_sites_passed": 1}], "film's_bonds_changed_at_the_end": {"broken": {"Si–Si": 1, "Si–O": 1}, "made": {"Si–O": 2, "Si–Si": 1}}, "lasting_change_in_the_film_eV": 3.53}}, "cell 2": {"search": "282 pulls and 12 bands met 56 sites and 23 converged saddles, in 6,732 force calls, of which the last 3,688 gained little or nothing.", "barrier_eV": {"r²SCAN": 1.7, "r²SCAN+rVV10": 1.69, "PBEsol": 1.83, "HSE06": 1.4, "DD-PBE0": 1.25}, "r²SCAN": {"lowest_site": {"film's_bonds_changed": {"broken": {"Si–Si": 1}}, "neighbours_Å": "Si 2.33, Si 2.38, O 2.39", "cell's_moment_μB": 0, "lowest_empty_level": {"over_the_film's_valence_edge_eV": 2.48, "share_on_the_guest": 0.29}, "film's_strain_energy_eV": 2.87, "atoms_within_3.6_Å_of_the_guest_xyz": "Si -2.21 0.36 0.65; Si -0.63 1.48 -1.75; O 1.64 -1.62 0.62; O -2.15 -0.55 1.96; O -0.41 0.42 -2.94; Si 0.63 -2.57 1.58; O 1.71 2.59 0.37; O -3.07 -0.27 -0.55; Si -1.04 -1.40 2.79; Si 1.03 2.97 -1.07; O -2.77 1.79 1.13; Si 3.15 -1.07 1.11"}, "highest_top": {"distance_from_the_lowest_site_Å": 10.6, "film's_bonds_changed_since_then": {"made": {"Si–Si": 1}}, "neighbours_Å": "O 2.42, O 2.54", "cell's_moment_μB": 0, "lowest_empty_level": {"over_the_film's_valence_edge_eV": 0.45, "share_on_the_guest": 0.6}, "film's_strain_energy_eV": 0.32, "atoms_within_3.6_Å_of_the_guest_xyz": "O -0.67 -1.55 1.75; O -1.95 1.59 0.37; Si -1.10 2.10 1.69; O 0.96 -2.75 0.18; O 2.03 2.19 0.50; Si -0.62 -0.54 3.06; O -1.30 0.89 2.78; O -2.21 -1.72 -1.74; O 3.00 -1.30 -0.56; O 0.23 3.20 -1.02; Si 0.02 -3.04 1.46; Si 1.21 2.61 1.86; O 0.96 -0.45 3.38"}, "hops": [{"top_eV": 1.37, "neighbours_at_the_top_Å": "O 2.23, Si 2.41, Si 2.84, Si 2.86", "next_site_eV": 0.29, "neighbours_there_Å": "Si 2.31, Si 2.39, O 2.59", "guest_moves_Å": 1.1, "film's_largest_move_Å": 1.1}, {"top_eV": 1.18, "neighbours_at_the_top_Å": "O 2.24, O 2.47, Si 2.60, Si 2.86", "next_site_eV": 0.61, "neighbours_there_Å": "O 2.11, O 2.12", "guest_moves_Å": 1.6, "film's_largest_move_Å": 0.7}, {"top_eV": 1.36, "neighbours_at_the_top_Å": "O 2.25, O 2.60", "next_site_eV": 0.91, "neighbours_there_Å": "O 2.15, O 2.15", "guest_moves_Å": 3.0, "film's_largest_move_Å": 0.3, "lesser_sites_passed": 1}, {"top_eV": 1.44, "neighbours_at_the_top_Å": "O 2.13, O 2.41, O 2.53", "next_site_eV": 1.17, "neighbours_there_Å": "O 2.07, O 2.10", "guest_moves_Å": 2.7, "film's_largest_move_Å": 0.3, "lesser_sites_passed": 1}, {"top_eV": 1.63, "top_is": "a site with next to no barrier beside it", "neighbours_at_the_top_Å": "O 2.14, O 2.21", "next_site_eV": 0.93, "neighbours_there_Å": "O 2.04, O 2.04", "guest_moves_Å": 3.6, "film's_largest_move_Å": 0.2, "lesser_sites_passed": 2}, {"top_eV": 1.7, "neighbours_at_the_top_Å": "O 2.42, O 2.54", "next_site_eV": 1.36, "neighbours_there_Å": "O 2.25, O 2.29", "guest_moves_Å": 3.0, "film's_largest_move_Å": 0.4}], "film's_bonds_changed_at_the_end": {"made": {"Si–Si": 1}}, "lasting_change_in_the_film_eV": 0.0}}}, "doubts": ["Some of these results are doubtful; see the notes after them."], "notes_on_the_results": {"doubts": ["In cell 1 the guest leaves the film damaged, so a lower way probably exists, which may be a collective one."]}, "run_times": ["further relaxations at one charge, in r²SCAN at the searches' cutoff, in our DFT code, 2 runs (111 atoms): 60 to 62 s each on one H100.", "a stretch of the search for hops, in r²SCAN at the searches' cutoff, in our DFT code, 2 runs (111 atoms): 542 to 728 s each on one H100.", "bands that could complete a lower chain, in r²SCAN at the searches' cutoff, in our DFT code (111 atoms): 33 s on one H100.", "single points in r²SCAN, with the search for lower states, in our DFT code, 7 runs (110 to 111 atoms): 150 to 579 s each on 8 vCPUs (AMD EPYC 9755).", "single points in r²SCAN, then r²SCAN+rVV10, then PBEsol, with the search for lower states, in our DFT code, 6 runs (111 atoms): 136 to 302 s each on 8 vCPUs (AMD EPYC 9755).", "single points in HSE06, then DD-PBE0, with the search for lower states, in our DFT code, 6 runs (111 atoms): 17 to 30 s each on one H100.", "relaxations of the film with the guest taken out, in r²SCAN at the searches' cutoff, in our DFT code, 2 runs (110 atoms): 227 to 236 s each on 4 vCPUs (AMD EPYC 9755)."]}